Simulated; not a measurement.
{"formula": "Ba3Sc2O5F2", "space_group": "I4/mmm", "property": "Seebeck coefficient against doping and temperature", "of": {"carriers": "electrons"}, "method": {"name": "Boltzmann equation at a constant relaxation time, on HSE06's bands with spin–orbit coupling", "program": "The DFT code and BoltzTraP2 26.3.1", "known_error": "In our only tests with gaps over 1 eV in r²SCAN, on three oxides and TiCoSb, whose gaps reach 2.2 eV, it fell short of all 14 measured coefficients, typically by a third. Our tests had bands that were fitted to HSE06's levels at fewer k-points. Our checks add no k-points between the lines that a note describes, so a value can occasionally be off by several times what they show, above all where many bands cross near an edge, as in a supercell."}, "notes": ["Each mass is that of one parabolic band with as many electrons and the same conductivity or Seebeck coefficient.", "The values without an axis are for grains of all orientations side by side.", "While one sign of carrier conducts, the coefficient depends on how the relaxation time changes with energy, and not on its length. The second set of values has scattering in proportion to the density of states, which in doped crystals missed measurements by more, nearly always falling short, and sometimes had the wrong sign.", "Doping only moves the Fermi level in the static crystal's bands, which is crude at 10²¹ per cm³. Phonon drag and polarons are left out, and whether the crystal can be so doped or so heated isn't calculated.", "The remaining notes are on the crystal's structure and ground state.", "The gap in r²SCAN is typically 20 to 30% too narrow, by our tests."], "values": {"net_doping_per_cm3": [1e+18, 1e+19, 1e+20, 1e+21], "seebeck_coefficient_microvolt_per_K": {"300 K": [-472, -280, -109, -68], "600 K": [-586, -389, -208, -109], "900 K": [-673, -476, -288, -146]}, "seebeck_coefficient_with_scattering_by_density_of_states_microvolt_per_K": {"300 K": [-396, -209, null, null], "600 K": [-500, -304, -121, -32], "900 K": [-568, -371, -181, -53]}, "seebeck_coefficient_by_axis_microvolt_per_K": {"a": {"300 K": [-477, -285, -118, -72], "600 K": [-597, -401, -220, -114], "900 K": [-684, -487, -298, -151]}, "c": {"300 K": [-461, -267, null, null], "600 K": [null, null, null, null], "900 K": [null, null, null, null]}}, "conductivity_over_relaxation_time_1e18_per_ohm_m_s": {"300 K": [0.045, 0.44, 4.0, 20], "600 K": [0.035, 0.34, 3.1, 21], "900 K": [0.027, 0.27, 2.6, 20]}, "conductivity_over_relaxation_time_by_axis_1e18_per_ohm_m_s": {"a": {"300 K": [0.047, 0.47, 4.4, 26], "600 K": [0.039, 0.39, 3.6, 26], "900 K": [0.032, 0.32, 3.1, 26]}, "c": {"300 K": [0.04, 0.39, null, null], "600 K": [null, null, null, null], "900 K": [null, null, null, null]}}, "fermi_level_above_the_conduction_band_bottom_eV": {"300 K": [-0.07, -0.01, 0.08, 0.25], "600 K": [-0.21, -0.09, 0.04, 0.24], "900 K": [-0.39, -0.21, -0.03, 0.21]}, "conductivity_mass_in_electron_masses": {"300 K": [0.63, 0.64, 0.7, 1.4], "600 K": [0.81, 0.82, 0.9, 1.4], "900 K": [1.0, 1.0, 1.1, 1.4]}, "seebeck_mass_in_electron_masses": {"300 K": [0.85, 0.86, 0.86, 2.3], "600 K": [1.0, 1.0, 1.1, 2.0], "900 K": [1.3, 1.3, 1.4, 2.0]}, "highest_power_factor_over_relaxation_time_1e10_W_per_m_K2_s": {"300 K": 9.4, "600 K": 25, "900 K": 42}, "doping_at_that_power_factor_per_cm3": {"300 K": 1e+21, "600 K": 1e+21, "900 K": 1e+21}, "seebeck_coefficient_at_that_power_factor_microvolt_per_K": {"300 K": -68, "600 K": -109, "900 K": -146}, "with_a_coefficient_of_at_least_100_microvolt_per_K": {"highest_power_factor_over_relaxation_time_1e10_W_per_m_K2_s": {"300 K": 5.2}, "doping_at_that_power_factor_per_cm3": {"300 K": 5e+19}, "seebeck_coefficient_at_that_power_factor_microvolt_per_K": {"300 K": -151}}, "gap_of_these_bands_eV": 5.48}, "structure": {"cell": {"a": 4.154, "c": 22.146}, "sites": [["Ba", "2a", 0, 0, 0], ["Ba", "4e", 0, 0, 0.1755], ["Sc", "4e", 0, 0, 0.4097], ["O", "2b", 0, 0, 0.5], ["O", "8g", 0, 0.5, 0.1014], ["F", "4e", 0, 0, 0.2998]], "relaxed_in": "r²SCAN", "starting_structure": "a calculated one, made by putting other elements into a structure from the Materials Project or the Crystallography Open Database and relaxing it with the learned potential PET-OMat"}, "ground_state": {"method": "r²SCAN", "program": "dft", "energy_above_hull_meV_per_atom": 0, "magnetic_order": "none"}, "notes_on_the_results": {"notes": ["HSE06's levels were calculated at every k-point. A rough fit to them, from r²SCAN's bands, served only to choose the first of those k-points.", "The bands have a gap of 5.48 eV, against a gap of 4.45 eV in r²SCAN with spin–orbit coupling.", "Within 0.3 eV of their bottom, the conduction bands have minima at the zone-boundary point k = (0, 0, 1) (one valley), at Γ (one valley, 0.03 eV higher), at a point near k = (0.02, 0, 0.54) (2 valleys, 0.16 eV higher) and at the zone-boundary point k = (0, 0, 1) (one valley, 0.23 eV higher). Here k is in the reciprocal axes of the conventional cell. Valleys with a barrier of under 15 meV between them count as one. Where two bands cross, the interpolation can make the crossing look like a valley.", "The sums count the calculated bands' states within 1.2 eV of the band edges, with BoltzTraP2's limit on the Fermi function's argument (fd._FD_XMAX) set to 60. For the second set, our script finds the mean squared velocity at each energy in bins of 0.005 meV, on up to eight randomly shifted k-meshes.", "BoltzTraP2 interpolated the bands from 193 k-points that symmetry leaves distinct, and misses further points near the edges by about 2 meV. The crystal's lattice planes lie up to 11.1 Å apart, so each k-point near a band edge was put on a line of 12 across the zone, at right angles to those planes. As a check, the sums were repeated with lines of half as many, and with a Fourier series that is smoother from one line to the next, each time with other random shifts. That changes the given tables of Seebeck coefficients and conductivities by 5% or less, with a coefficient's size taken as at least 86 μV/K and at most 500. Any that it changes by over 5%, or doesn't give, is null, as is an axis's coefficient wherever its conductivity is. So is any mass or power factor that rests on one, or itself changes by over 10%, or whose best doping isn't settled.", "The highest power factor is sought among the dopings of 10¹⁷ to 10²¹ per cm³ that give the coefficient the carriers' own sign, and leave the Fermi level within 0.5 eV of the gap. At 300, 600 and 900 K it is still rising at one of those limits. At 300 K its coefficient is under 100 μV/K in size, so the carriers' own conduction of heat would leave a poor thermoelectric."]}, "run_times": {"this_property": ["r²SCAN+SOC single point with band energies, 4 runs (12 atoms, 49 k-points): from 9 s (bands at 18 k-points) to 21 s (bands at 88 k-points) on 16 vCPUs (AMD EPYC), summing to 53 s.", "r²SCAN+SOC single point with band energies, 2 runs (12 atoms, 49 k-points): 13 s (bands at 3 k-points) and 15 s (bands at 6 k-points) on 4 vCPUs (AMD EPYC).", "Gaussian-process model of a hybrid's correction to the bands, 5 runs: 1 to 2 s each on 4 vCPUs (AMD EPYC), summing to 8 s.", "HSE06+SOC single point with band energies, 4 runs (12 atoms, 25 k-points, light settings): from 61 s to 95 s (both of those: bands at 14 k-points) on 16 vCPUs (AMD EPYC), summing to 4.9 min.", "HSE06+SOC single point with band energies, 3 runs (12 atoms, 25 k-points, light settings): from 2.1 min (bands at 1 k-point) to 16 min (bands at 111 k-points) on 16 vCPUs (Intel Xeon), summing to 26 min.", "BoltzTraP2, band interpolation and Boltzmann transport, 3 runs (12 atoms, 14 bands): from 28 s (110 irreducible k-points) to 35 s (193 irreducible k-points) on 4 vCPUs (AMD EPYC), summing to 94 s.", "BoltzTraP2, band interpolation and search for valleys (12 atoms, 14 bands, 72 irreducible k-points): 6 s on 4 vCPUs (AMD EPYC).", "Together these used 8.7 vCPU-hours."]}}